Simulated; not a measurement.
{"formula": "K3Er2BiTe6", "space_group": "C2/m", "property": "refractive index and optical absorption", "method": {"name": "r²SCAN+rVV10 by independent particles, moved to HSE06's gap, without excitons, local fields, phonons or spin–orbit coupling", "program": "Our DFT code (and our DFT code for the ground state's spin–orbit coupling)", "known_error": "We have no test with 4f electrons held in the core, and in our tests on 54 other crystals with direct gaps over 1.2 eV, it missed the refractive index measured below the gap by 3% on average."}, "notes": ["If p, d or f levels of Bi and Te form a band edge, spin–orbit coupling mixes them, which can shrink the spread between polarisations. The 4f electrons of Er are held in the core, so every transition from or to them is missing, and the real crystal can absorb light below these onsets.", "The onsets share the error of HSE06's gap. In our tests on 56 compounds of Tl, Pb or Bi, HSE06 without spin–orbit coupling missed the measured gap by 0.5 eV on average, and was usually too wide.", "Coordinates of k are in the reciprocal axes of the conventional cell.", "The remaining notes are on the crystal's structure and ground state.", "Er is calculated as trivalent, with its 4f electrons held in the core, so their moment and levels are left out. Its PAW file is pslibrary's, regenerated with an added f projector that was set by agreement with VASP.", "Without spin–orbit coupling, the gap in r²SCAN+rVV10 of a compound of Pb, Bi or Po can be far wider than the real one, as it is in PbTe and Bi₂Te₃.", "With spin–orbit coupling a gap in r²SCAN+rVV10 is usually too narrow, so it needn't be nearer the real one than the gap without."], "structure": {"cell": {"a": 7.742, "b": 13.409, "c": 8.495, "beta": 107.68}, "sites": [["K", "2a", 0, 0, 0], ["K", "4g", 0, 0.3363, 0], ["Er", "4h", 0, 0.1671, 0.5], ["Bi", "2d", 0, 0.5, 0.5], ["Te", "4i", 0.2297, 0, 0.7099], ["Te", "8j", 0.2405, 0.33, 0.7112]], "relaxed_in": "r²SCAN+rVV10", "starting_structure": "a calculated one from the Alexandria database"}, "values": {"refractive_index_at_long_wavelengths": 2.69, "electronic_permittivity": 7.27, "refractive_index_at_589_nm": 3.05, "refractive_index_at_589_nm_by_polarisation": {"perpendicular to the ab plane": 2.8, "along b": 3.17, "along a": 3.17}, "birefringence_at_long_wavelengths": 0.225, "birefringence_at_589_nm": 0.378, "abbe_number": 5.3, "onset_of_direct_absorption_at_1_per_μm_eV": 2.98, "onset_above_band_gap_eV": 0.26, "onset_of_direct_absorption_at_10_per_μm_eV": 3.0, "direct_absorption_at_589_nm_per_μm": 0, "efficiency_of_an_ideal_solar_cell_0.5_μm_thick_by_direct_absorption_percent": 4.3}, "ground_state": {"method": "r²SCAN+rVV10", "program": "Our DFT code, and our DFT code for spin–orbit coupling", "energy_above_hull_meV_per_atom": 3, "magnetic_order_without_4f_moments": "none"}, "notes_on_the_results": {"notes": ["Every transition is moved up by 0.36 eV, which makes the least direct gap 2.98 eV, as in HSE06. The band gap in HSE06 is 2.72 eV, and without phonons nothing is absorbed between the two.", "The transition across r²SCAN+rVV10's least direct gap, at a point near k = (0.04, 0.33, 0), is allowed: its Kane energy 2|p|²/m is 2.21 eV, as a mean over polarisations.", "Some polarisation reaches 1 per μm at 2.98 eV, and at 3.07 eV all of them do, a spread of 0.09 eV. The first polarisation lies along b and the last perpendicular to the ab plane, 90° apart.", "Up to 10 eV, the mean ε₂, smoothed by 0.1 eV, has peaks of 20 at 3.7 eV, 7.1 at 5.6 eV and 6.8 at 6.7 eV.", "The mean indices, the absorption, its onsets and the efficiency are from n and k averaged over the three principal polarisations, whose permittivities are the eigenvalues of the complex tensor. The electronic permittivity is the mean of those eigenvalues in the static limit, and so needn't be the mean index squared.", "Sunlight (AM1.5G) offers 3.8 mA/cm² above the band gap of 2.72 eV, of which a film 500 nm thick on a mirror, with no reflection at its front, absorbs 2.0 by direct transitions. With only the radiative loss of a perfect absorber with that gap, a film's efficiency would be 4.3%.", "Spin–orbit coupling, which is left out, narrows the least direct gap by an estimated 1.04 eV, and may move the onsets by as much. The absorption at 589 nm could then be much stronger. The Abbe number would be lower, with the edge so near to blue light. A solar cell's efficiency could be far from this one. That estimate is from r²SCAN's gaps with and without the coupling, in our DFT code.", "The remaining notes are on the crystal's structure and ground state.", "The earlier builds can't add it with PAW files that hold 4f electrons in the core. The two runs' gaps are 1.54 eV with the coupling and 2.33 eV without it, and the gap that is given adds that change to the ground state's own."]}, "run_times": {"this_property": ["Our DFT code, HSE06 single point with band energies (12 atoms, 3×3×3 k-mesh, bands at 9 k-points): 5.8 min on 16 vCPUs (Intel Xeon).", "Our DFT code, r²SCAN+rVV10 single point with independent-particle optics (12 atoms, 45 k-points, 162 bands, k·p interpolation between the k-points): 4.4 min on 4 vCPUs (Intel Xeon).", "Our DFT code, r²SCAN+rVV10 single point with independent-particle optics (12 atoms, 45 k-points, 1 k-point for the optics, 39 empty bands): 44 s on 4 vCPUs (Intel Xeon).", "Together these used 1.9 vCPU-hours."]}}